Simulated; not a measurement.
{"formula": "K4NpO5", "space_group": "P-1", "property": "electric field gradients and quadrupole couplings", "method": {"name": "r²SCAN+U (U = 1 eV on Np)", "program": "dft", "known_error": "In our tests on 74 crystals, none a known magnet or with a U, 83 quadrupole couplings lay typically 10% from the measured ones, but small ones can be far off, and in four salts with nearly degenerate d orbitals Fe's Mössbauer splittings were mostly 1.6 to 3 times too large."}, "notes": ["The gradients are for atoms at rest. Vzz is the tensor's principal value of largest size. A coupling is the size of eQVzz/h, for the isotope's tabulated quadrupole moment Q (Stone, IAEA, INDC(NDS)-0833, 2021). A site's number counts its element's sites in the structure's order.", "Spin–orbit coupling is left out, which can move the gradients at and beside Np. In our tests it moved some heavy elements' by next to nothing, and Bi's in Bi₂Se₃ by over half.", "The gradients are those of the magnetic state, whose order, uneven filling of the orbitals or slight distortion can give a site a gradient or an asymmetry that the structure's symmetry forbids. Where it makes a site's atoms differ, the largest is given. An NQR line leaves out the hyperfine field of that order, which would split it.", "The remaining notes are on the crystal's structure and ground state.", "The ground state's moments on neptunium are the spins alone, without the orbital moments that spin–orbit coupling brings. The real moments on neptunium, and their order, may be quite different, or they may vanish.", "With spin–orbit coupling a gap in r²SCAN+U is usually too narrow, so it needn't be nearer the real one than the gap without.", "r²SCAN+U can choose the wrong magnetic order, or give one to a crystal that really has none."], "caution": "Some of these results are doubtful; see the notes after them.", "structure": {"cell": {"a": 6.423, "b": 6.46, "c": 9.674, "alpha": 108.91, "beta": 101.44, "gamma": 102.31}, "sites": [["K", "1a", 0, 0, 0], ["K", "1f", 0.5, 0, 0.5], ["K", "2i", -0.0028, 0.6103, 0.1994], ["K", "2i", 0.0194, 0.8019, 0.5964], ["K", "2i", 0.4994, 0.8012, 0.0968], ["Np", "2i", 0.4942, 0.4054, 0.3048], ["O", "2i", 0.2899, 0.4072, 0.1109], ["O", "2i", 0.2943, 0.0956, 0.2659], ["O", "2i", 0.3033, 0.2863, 0.657], ["O", "2i", 0.3048, 0.7443, 0.8075], ["O", "2i", 0.3165, 0.5696, 0.4636]], "relaxed_in": "r²SCAN+U (U = 1 eV on Np)", "starting_structure": "a guess, made by putting other elements into another crystal's structure, and relaxing or resizing it with learned potentials"}, "values": {"sites": {"K1": {"Vzz_1e21_V_per_m2": -6.63, "asymmetry": 0.59, "Vzz_axis": "at 26° to its shortest bond (to O)", "isotope": "39K", "quadrupole_coupling_size_MHz": 9.67, "highest_NQR_line_MHz": 5.1}, "K2": {"Vzz_1e21_V_per_m2": -5.01, "asymmetry": 0.63, "Vzz_axis": "at 32° to its shortest bond (to O)", "isotope": "39K", "quadrupole_coupling_size_MHz": 7.3, "highest_NQR_line_MHz": 3.88}, "K3": {"Vzz_1e21_V_per_m2": -3.94, "asymmetry": 0.77, "Vzz_axis": "at 22° to its shortest bond (to O)", "isotope": "39K", "quadrupole_coupling_size_MHz": 5.75, "highest_NQR_line_MHz": 3.15}, "K4": {"Vzz_1e21_V_per_m2": -3.48, "asymmetry": 0.25, "Vzz_axis": "at 27° to its shortest bond (to O)", "isotope": "39K", "quadrupole_coupling_size_MHz": 5.07, "highest_NQR_line_MHz": 2.56}, "K5": {"Vzz_1e21_V_per_m2": 3.53, "asymmetry": 0.37, "Vzz_axis": "at 68° to its shortest bond (to O)", "isotope": "39K", "quadrupole_coupling_size_MHz": 5.15, "highest_NQR_line_MHz": 2.63}, "Np": {"Vzz_1e21_V_per_m2": null}, "O1": {"Vzz_1e21_V_per_m2": -2.49, "asymmetry": 0.98, "isotope": "17O", "quadrupole_coupling_size_MHz": 1.54, "highest_NQR_line_MHz": 0.409}, "O2": {"Vzz_1e21_V_per_m2": 3.61, "asymmetry": 0.2, "isotope": "17O", "quadrupole_coupling_size_MHz": 2.23, "highest_NQR_line_MHz": 0.665}, "O3": {"Vzz_1e21_V_per_m2": 3.63, "asymmetry": 0.25, "isotope": "17O", "quadrupole_coupling_size_MHz": 2.25, "highest_NQR_line_MHz": 0.666}, "O4": {"Vzz_1e21_V_per_m2": 2.58, "asymmetry": 0.84, "isotope": "17O", "quadrupole_coupling_size_MHz": 1.6, "highest_NQR_line_MHz": 0.433}, "O5": {"Vzz_1e21_V_per_m2": -4.12, "asymmetry": 0.63, "isotope": "17O", "quadrupole_coupling_size_MHz": 2.55, "highest_NQR_line_MHz": 0.718}}}, "ground_state": {"method": "r²SCAN+U", "program": "dft", "energy_above_hull_meV_per_atom": 0, "magnetic_order": "antiferromagnetic"}, "notes_on_the_results": {"notes": ["In 10²¹ V/m², Vzz comes out as −20.5 (asymmetry 0.43) at Np. That isn't given as a value, since the f shell may be partly filled, and this calculation can't be relied on for which of its orbitals are filled.", "Where the asymmetry is near 1, Vzz's sign and axis say little.", "The remaining notes are on the crystal's structure and ground state.", "The electrons with a U may settle in several states, and this is the lowest that a search found in this cell."]}, "run_times": {"this_property": ["r²SCAN+U single point with electric field gradients (20 atoms, 120 k-points, spin-polarised): 94 s on 16 vCPUs (AMD EPYC)."]}}